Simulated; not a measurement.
{"formula": "Cu2ZnGeS4", "space_group": "I-4", "property": "quasiparticle band gap", "method": {"name": "G₀W₀ from r²SCAN with the DFT code's correction for the incomplete basis, without phonons or spin–orbit coupling, but for the values that name the coupling", "program": "The DFT code, with the basis correction from", "known_error": "In our tests on 40 compounds of Cu, G₀W₀ from r²SCAN with the basis correction and the self-energy's diagonal alone missed 26 measured band gaps by 0.3 eV on average (by 14% in the median) and by 0.8 at worst, and was too wide in 6 and too narrow in 20. It lay from 0.19 eV below to 0.78 eV above the 14 measured optical gaps, which excitons can lower, and differed from them by 7% in the median. Spin–orbit coupling was included in those tests."}, "notes": ["For the gap with spin–orbit coupling, each band edge is moved as the coupling moves it in r²SCAN."], "values": {"band_gap_eV": 1.86, "gap_type": "direct", "valence_top_at": "Γ", "conduction_bottom_at": "Γ", "least_direct_gap_eV": 1.86, "numerical_error_eV": 0.25, "quasiparticle_weight_at_valence_top": 0.71, "quasiparticle_weight_at_conduction_bottom": 0.77, "gap_between_the_same_states_in_r²SCAN_eV": 1.02, "gap_between_the_same_states_with_bare_exchange_eV": 9.9, "band_gap_with_spin_orbit_eV": 1.85, "least_direct_gap_with_spin_orbit_eV": 1.85}, "measured": ["Measured: band gap 2.25 eV (single crystal, spectroscopic ellipsometry at room temperature).", "Measured: band gap 2.07 eV (300 K, optical transmission).", "Measured: band gap 2.11 eV (10 K, optical transmission).", "Measured: optical gap 1.85 eV (kesterite, powder, 298 K, direct-transition Tauc plot, synthesized with 5% sulfur excess, diffuse reflectance)."], "structure": {"cell": {"a": 5.308, "c": 10.526}, "sites": [["Cu", "2a", 0, 0, 0], ["Cu", "2c", 0, 0.5, 0.25], ["Zn", "2b", 0, 0, 0.5], ["Ge", "2d", 0, 0.5, 0.75], ["S", "8g", 0.2423, 0.2501, 0.8729]], "relaxed_in": "r²SCAN", "starting_structure": "a calculated one from the Materials Cloud three-dimensional crystals database, as copied in the data set Massive Atomic Diversity"}, "ground_state": {"method": "r²SCAN", "program": "dft", "energy_above_hull_meV_per_atom": 0, "band_gap_eV": 1.02, "magnetic_order": "none"}, "notes_on_the_results": {"notes": ["On 75 k-points, with the screening and the empty bands cut off at 100 eV, G₀W₀'s gap is an unconverged 1.48 eV between the final edge states. Extrapolating the mesh, from 32 and 75 points, changes that by +0.03 eV. The DFT code's own correction for the incomplete basis, taken from two further runs on that finer mesh, one without it and one with it and with the program's own choice of bands and screening cutoff, changes it by +0.34 eV. The numerical error is about ±0.25 eV, mostly from the basis. The basis's share of that error isn't measured for this crystal, but is taken as 40% of the correction, and at least 0.25 eV.", "The compact d levels of Cu and Zn converge very slowly with the basis in GW, so where they form a band edge, the gap rests on the DFT code's correction for that basis, and may be off by a few tenths of an eV. Its accuracy isn't established for Zn, where the error may be larger.", "Spin–orbit coupling changes r²SCAN's gap by under 0.02 eV.", "As is usual, this G₀W₀ takes only the self-energy's diagonal, and linearises the quasiparticle equation. The weights Z are from the runs without the basis correction.", "The DFT code gives the quasiparticle levels and their correction for the basis, and our own scripts extrapolate them in k-points and interpolate them onto a denser mesh of k-points."]}, "run_times": {"this_property": ["G₀W₀@r²SCAN quasiparticle energies with their ground state (8 atoms, 32 k-points, 381 bands, 100 eV screening cutoff): 27 s on 4 vCPUs (AMD EPYC).", "G₀W₀@r²SCAN quasiparticle energies with their ground state (8 atoms, 75 k-points, 381 bands, 100 eV screening cutoff): 22 s on 16 vCPUs (AMD EPYC).", "r²SCAN single point with band energies (8 atoms, 75 k-points, bands at 17 k-points): 11 s on 4 vCPUs (AMD EPYC).", "G₀W₀@r²SCAN quasiparticle energies without the basis correction, with their ground state (8 atoms, 75 k-points, 381 bands, 100 eV screening cutoff): 63 s on 4 vCPUs (Intel Xeon).", "G₀W₀@r²SCAN quasiparticle energies with the basis correction, with their ground state (8 atoms, 75 k-points, 245 bands, 100 eV screening cutoff): 88 s on 4 vCPUs (Intel Xeon).", "r²SCAN+SOC single point with band energies (8 atoms, 75 k-points, with a search for the band edges over many further k-points): 15 s on 16 vCPUs (AMD EPYC).", "Together these used 22 vCPU-minutes."]}}